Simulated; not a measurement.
{"material": "amorphous SiO₂/largely crystalline HfO₂ with an oxide layer of 50% Al and 50% Dy, at 3.6×10¹⁴ cations/cm²", "family": "thinner and thicker dipole layers between amorphous silica and largely crystalline hafnia", "design": {"dopant": "Al", "codopant": "Dy", "share": 50, "cations": 4}, "added_cations_1e14_per_cm2": {"Al": 1.81, "Dy": 1.81}, "method": "Learned potentials made this structure. NEP89 quenched the two films, and PET-MAD relaxed them, and then, with every mass set to 25 u, melted the middle of the stack at 5000 K, held it at 3200 K for 4.5 ps, cooled it to 1400 K in 9 ps and then to 100 K, and relaxed it. r²SCAN in our DFT code at 500 eV (PAW, Γ point, dipole correction) then relaxed it for up to 12 steps, towards 0.12 eV/Å. Atoms tagged 0 stayed where the potentials put them, and those tagged 2 moved as one body. The undoped stacks' and crystalline oxides' values were calculated beforehand in our DFT code, with the same PAW files. A threshold shift is the vacuum step of a blank, which is the same stack with a layer of HfO₂, less this stack's. The learned potential is poor for open 4f shells, so it melted Y in place of Dy, and only the DFT relaxation tells the two apart. There Dy is trivalent, with its 4f electrons held in the core, so their levels are left out of the gap. The blank's layer has as many cations as this one. What HSE06 adds to the blank is taken from a blank with eight. No cell was tested for whether bonds still join the silica to the hafnia.", "check_against_measurements": "At this dose the method failed its check. With La, Al and Y, mean shifts from the blank were 0.165 V off, where predicting no shift gives 0.166, though the three came out in the measured order. From the stack with no layer, which wasn't the check's zero, they were 0.05 V off. The measured values were interpolated or scaled from other doses, and the other elements and quantities are unchecked at this one. Measured with Al alone, in other stacks: +40 mV for each 10¹⁴/cm² (Suarez-Segovia et al., IEEE Electron Device Letters), and +0.12 V for 0.56 nm of its oxide (Zheng et al., IEEE Transactions on Electron Devices, 2022). Measured with Dy alone, in other stacks: about −0.25 V from a 1 nm cap, of which an unknown share reached the interface (Van Elshocht et al., Journal of Vacuum Science and Technology B 27, 209, 2009).", "limits": "There is no silicon channel, gate metal or fixed charge, and the layer was put at the interface by hand. The potentials have no explicit long-range electrostatics. PET-MAD's energies favour large dipoles more than r²SCAN's do, so it probably exaggerates differences between layers. The slab's free faces can set its gap. The melt's height is fixed by an assumed volume for each oxide, which the added thickness mostly repeats.", "note": "This is one small glass. Its step scatters from glass to glass by 0.6 to 1.2 V, depending on the layer, so only the mean of many is a prediction. A state's shares are as our DFT code divides it among the atoms, and another division would give other shares.", "caution": "Some of these results are doubtful; see the notes after them.", "zero_of_the_shifts": "The blank only adds HfO₂ to HfO₂, which should shift nothing, yet its vacuum step lies 0.21 ± 0.05 V from that of the stack with no layer, for an unknown cause. So the zero of these shifts is unsure by about that much, and those from the blank were mostly more negative than the measured ones. This layer's mean shift is negative from the blank and positive from the stack with no layer, so the calculation doesn't show which way it moves a threshold.", "threshold_shift_of_all_cells_V": {"mean": -0.112, "standard_error": 0.088, "cells": 124, "mean_from_the_stack_with_no_layer": 0.103}, "r2SCAN": {"vacuum_step_hafnia_less_silica_eV": -0.679, "slab_gap_eV": 4.515, "highest_filled_state_shares": {"Si": 0.0, "O": 0.95, "Hf": 0.05, "Al": 0.0, "Dy": 0.0}, "lowest_empty_state_shares": {"Si": 0.11, "O": 0.65, "Hf": 0.12, "Al": 0.01, "Dy": 0.11}, "threshold_shift_V": -1.128, "largest_force_left_eV_per_angstrom": 0.43, "dopants": {"Al": {"effective_coordination_number": 4.45, "oxygen_bond_angstrom": 1.824, "share_of_its_oxygens_on_Si": 0.0, "share_of_its_oxygens_on_Hf": 1.0}, "Dy": {"effective_coordination_number": 4.21, "oxygen_bond_angstrom": 2.174, "share_of_its_oxygens_on_Si": 0.38, "share_of_its_oxygens_on_Hf": 0.62}}, "Si_O_Si_bridges": 44, "oxygens_on_one_Si": 7, "O_O_bonds": 0}, "structure_from_the_learned_potentials": {"cell_angstrom": [10.5, 10.5, 28.0], "elements": "Si O O Si O O Si O O O O O O O O O O O Si Si O Si O O O O Si Si O O Si O O Si Si O Si O Si Si O O O O Si Si O O O O O O O Si Si O O O Si Si Si O O Si O O O Si O O O Si O Hf Hf O Hf O O O Hf O O Hf O O O O O O Hf Hf Hf O O O O Hf O Hf Hf O O Hf Hf O O Hf O Hf Hf O Hf O Hf O Hf O O O O O Hf O O Hf O O O Hf O O O O O O O O O O O Hf O Hf Al O Al Dy O O O O Dy O", "tags": "1101100101110010011011110110010001000101000001111001001000110110100010101112221221122122211212112222111212211222211211112211221211212112212211121111111111", "positions_angstrom": [[4.175, 10.023, 11.513], [3.557, 6.804, 9.887], [6.627, 9.704, 5.575], [7.418, 3.078, 12.998], [7.67, 6.499, 12.443], [6.718, 4.893, 7.769], [4.509, 2.993, 8.482], [5.893, 2.894, 9.313], [7.6, 8.615, 7.867], [1.368, 9.367, 13.26], [5.207, 6.167, 11.832], [7.105, 10.281, 9.954], [5.556, 5.339, 5.432], [1.045, 4.351, 6.093], [4.166, 9.686, 9.959], [8.348, 3.036, 8.432], [1.243, 9.675, 5.706], [7.172, 4.895, 10.351], [1.005, 6.165, 11.426], [0.204, 8.68, 6.483], [4.023, 8.489, 12.133], [7.039, 0.479, 11.43], [2.916, 0.413, 11.949], [0.83, 7.343, 10.334], [4.457, 6.346, 7.552], [7.44, 2.102, 11.623], [3.811, 6.967, 11.476], [7.862, 9.688, 6.652], [9.864, 2.401, 6.396], [1.113, 4.773, 10.535], [4.021, 10.445, 8.592], [7.293, 3.114, 5.984], [2.915, 6.08, 5.459], [0.399, 4.518, 9.112], [3.371, 5.82, 8.614], [4.822, 3.277, 6.903], [7.117, 3.914, 9.013], [0.916, 9.884, 10.548], [1.555, 5.878, 6.348], [6.752, 6.268, 11.135], [3.652, 4.265, 9.032], [3.831, 10.454, 5.471], [1.917, 5.953, 7.93], [3.85, 1.557, 8.681], [6.113, 4.17, 6.43], [1.331, 10.42, 12.049], [6.733, 7.582, 10.177], [9.707, 5.335, 8.635], [5.503, 0.308, 11.936], [1.891, 1.73, 6.324], [5.171, 9.845, 7.61], [7.769, 1.936, 14.119], [8.015, 0.734, 7.141], [0.844, 2.901, 6.829], [8.925, 5.859, 13.323], [9.223, 9.119, 5.974], [2.683, 10.059, 7.756], [0.941, 3.118, 8.442], [0.186, 8.699, 9.709], [7.62, 8.778, 9.488], [2.395, 0.167, 6.27], [2.478, 6.334, 12.166], [8.029, 10.137, 12.385], [8.362, 2.306, 6.962], [0.336, 1.142, 12.422], [4.749, 7.971, 5.553], [0.517, 7.113, 6.091], [4.431, 6.442, 5.937], [9.117, 8.637, 10.054], [0.293, 8.938, 8.09], [8.569, 4.222, 13.115], [5.069, 9.499, 6.011], [8.946, 6.49, 14.781], [6.305, 1.968, 18.405], [9.222, 10.387, 17.065], [3.739, 8.983, 20.748], [4.856, 7.235, 21.037], [6.221, 0.232, 22.51], [9.618, 10.466, 15.151], [3.738, 5.488, 20.749], [4.854, 0.234, 21.035], [5.52, 6.023, 16.695], [4.548, 0.516, 14.673], [7.52, 8.977, 22.138], [3.739, 1.986, 20.747], [10.496, 8.759, 16.922], [8.989, 5.481, 20.749], [6.266, 1.978, 20.551], [8.664, 0.228, 22.56], [10.331, 6.074, 12.506], [9.115, 7.039, 16.973], [2.271, 8.982, 22.142], [1.3, 5.487, 18.384], [3.415, 3.735, 22.561], [10.377, 3.722, 18.95], [5.035, 3.836, 18.671], [8.664, 3.726, 22.559], [4.854, 3.736, 21.035], [8.669, 7.229, 22.566], [7.516, 1.977, 22.136], [5.571, 2.091, 15.215], [5.158, 7.221, 18.906], [2.413, 7.332, 18.578], [2.268, 1.984, 22.137], [3.948, 7.334, 17.144], [0.972, 3.734, 22.511], [8.991, 8.977, 20.748], [1.313, 8.981, 18.381], [2.291, 3.335, 18.063], [10.108, 7.229, 21.041], [10.104, 3.729, 21.036], [1.02, 8.972, 20.558], [7.519, 5.478, 22.138], [7.594, 0.336, 18.326], [6.611, 8.951, 18.412], [3.42, 7.236, 22.568], [9.237, 0.696, 13.494], [5.114, 0.197, 19.003], [2.999, 5.472, 17.169], [7.13, 2.46, 16.592], [6.267, 8.975, 20.554], [6.227, 7.229, 22.511], [1.024, 1.903, 18.488], [10.437, 5.294, 16.941], [6.222, 3.732, 22.509], [2.268, 5.484, 22.141], [2.388, 0.385, 18.389], [1.016, 1.978, 20.553], [7.626, 3.647, 18.826], [8.988, 3.69, 17.38], [6.267, 5.479, 20.553], [2.771, 9.174, 16.724], [1.017, 5.478, 20.555], [10.057, 1.928, 17.04], [5.986, 3.593, 13.559], [3.415, 0.235, 22.56], [8.988, 1.976, 20.745], [3.943, 7.292, 14.995], [0.977, 7.228, 22.516], [0.973, 0.234, 22.511], [4.665, 1.647, 17.077], [6.528, 5.521, 18.405], [10.358, 0.081, 18.871], [10.105, 0.228, 21.036], [3.798, 3.86, 17.318], [7.723, 7.163, 18.597], [3.989, 0.005, 17.57], [5.178, 5.541, 14.655], [7.956, 8.805, 16.803], [4.396, 3.717, 15.62], [10.396, 7.111, 18.827], [5.158, 9.13, 17.074], [3.169, 9.288, 14.52], [7.922, 5.314, 16.896]]}, "structure_after_r2SCAN": {"cell_angstrom": [10.5, 10.5, 28.0], "elements": "Si O O Si O O Si O O O O O O O O O O O Si Si O Si O O O O Si Si O O Si O O Si Si O Si O Si Si O O O O Si Si O O O O O O O Si Si O O O Si Si Si O O Si O O O Si O O O Si O Hf Hf O Hf O O O Hf O O Hf O O O O O O Hf Hf Hf O O O O Hf O Hf Hf O O Hf Hf O O Hf O Hf Hf O Hf O Hf O Hf O O O O O Hf O O Hf O O O Hf O O O O O O O O O O O Hf O Hf Al O Al Dy O O O O Dy O", "tags": "1101100101110010011011110110010001000101000001111001001000110110100010101112221221122122211212112222111212211222211211112211221211212112212211121111111111", "positions_angstrom": [[4.165, 9.855, 11.619], [3.523, 6.81, 9.851], [6.627, 9.704, 5.575], [7.606, 2.661, 13.218], [7.741, 6.452, 12.356], [6.718, 4.893, 7.769], [4.509, 2.993, 8.482], [5.886, 2.908, 9.327], [7.6, 8.615, 7.867], [1.262, 8.763, 12.934], [5.219, 5.916, 11.676], [7.059, 10.162, 10.036], [5.556, 5.339, 5.432], [1.045, 4.351, 6.093], [4.208, 9.755, 10.005], [8.348, 3.036, 8.432], [1.243, 9.675, 5.706], [7.279, 4.862, 10.311], [0.973, 6.1, 11.407], [0.204, 8.68, 6.483], [4.079, 8.255, 12.054], [7.038, 0.264, 11.547], [2.855, 0.188, 12.003], [0.795, 7.28, 10.324], [4.457, 6.346, 7.552], [7.562, 1.799, 11.792], [3.858, 6.777, 11.414], [7.862, 9.688, 6.652], [9.864, 2.401, 6.396], [1.122, 4.728, 10.498], [4.021, 10.445, 8.592], [7.293, 3.114, 5.984], [2.915, 6.08, 5.459], [0.387, 4.512, 9.088], [3.371, 5.82, 8.614], [4.822, 3.277, 6.903], [7.117, 3.914, 9.013], [0.884, 9.845, 10.474], [1.555, 5.878, 6.348], [6.783, 6.185, 11.101], [3.652, 4.265, 9.032], [3.831, 10.454, 5.471], [1.917, 5.953, 7.93], [3.85, 1.557, 8.681], [6.113, 4.17, 6.43], [1.32, 10.091, 12.039], [6.693, 7.497, 10.141], [9.73, 5.351, 8.571], [5.491, 0.152, 12.117], [1.891, 1.73, 6.324], [5.171, 9.845, 7.61], [8.531, 1.889, 14.342], [8.015, 0.734, 7.141], [0.844, 2.901, 6.829], [8.85, 5.571, 13.189], [9.223, 9.119, 5.974], [2.683, 10.059, 7.756], [0.941, 3.118, 8.442], [0.157, 8.636, 9.689], [7.591, 8.698, 9.492], [2.395, 0.167, 6.27], [2.48, 6.232, 12.128], [7.958, 9.877, 12.506], [8.362, 2.306, 6.962], [0.363, 0.706, 12.69], [4.749, 7.971, 5.553], [0.517, 7.113, 6.091], [4.431, 6.442, 5.937], [9.092, 8.552, 10.039], [0.293, 8.938, 8.09], [8.334, 4.044, 12.9], [5.069, 9.499, 6.011], [8.894, 5.852, 14.722], [5.918, 0.543, 18.041], [8.785, 9.027, 16.77], [3.327, 7.564, 20.412], [4.444, 5.816, 20.701], [5.809, -1.187, 22.173], [9.182, 9.14, 14.864], [3.325, 4.069, 20.412], [4.442, -1.186, 20.698], [5.066, 4.577, 16.402], [4.146, -0.859, 14.352], [7.108, 7.558, 21.802], [3.327, 0.567, 20.41], [10.094, 7.455, 16.682], [8.577, 4.062, 20.413], [5.853, 0.559, 20.215], [8.252, -1.192, 22.224], [10.307, 5.853, 12.471], [8.75, 5.738, 16.759], [1.859, 7.563, 21.806], [0.879, 4.081, 18.058], [3.003, 2.316, 22.225], [9.916, 2.325, 18.564], [4.632, 2.437, 18.324], [8.252, 2.307, 22.222], [4.442, 2.317, 20.698], [8.257, 5.81, 22.23], [7.104, 0.558, 21.799], [5.033, 0.746, 14.934], [4.737, 5.815, 18.576], [1.971, 5.952, 18.25], [1.856, 0.565, 21.801], [3.518, 5.969, 16.878], [0.56, 2.315, 22.174], [8.578, 7.558, 20.412], [0.927, 7.653, 18.1], [1.879, 1.994, 17.824], [9.696, 5.81, 20.704], [9.692, 2.31, 20.699], [0.607, 7.553, 20.221], [7.107, 4.059, 21.802], [7.188, -1.045, 18.083], [6.181, 7.559, 18.112], [3.008, 5.817, 22.232], [9.291, 0.126, 13.72], [4.699, -1.207, 18.667], [2.569, 4.093, 16.827], [6.68, 0.793, 16.09], [5.855, 7.556, 20.217], [5.815, 5.81, 22.175], [0.59, 0.547, 18.16], [10.069, 3.915, 16.572], [5.81, 2.313, 22.173], [1.856, 4.065, 21.804], [1.98, -0.956, 18.102], [0.603, 0.558, 20.217], [7.216, 2.203, 18.243], [8.649, 2.355, 16.809], [5.854, 4.06, 20.216], [2.363, 7.84, 16.459], [0.605, 4.059, 20.219], [9.728, 0.559, 16.606], [6.073, 2.656, 13.77], [3.002, -1.184, 22.223], [8.576, 0.558, 20.409], [3.496, 5.974, 14.758], [0.565, 5.81, 22.18], [0.561, -1.185, 22.174], [4.207, 0.267, 16.761], [6.162, 4.104, 18.05], [9.942, -1.25, 18.557], [9.692, -1.191, 20.699], [3.355, 2.496, 17.036], [7.283, 5.762, 18.325], [3.562, -1.381, 17.269], [4.57, 4.16, 14.443], [7.539, 7.453, 16.573], [3.798, 2.301, 15.28], [9.985, 5.692, 18.523], [4.742, 7.743, 16.752], [2.8, 7.976, 14.268], [7.549, 4.013, 16.481]]}, "notes_on_the_results": {"known_limit": "Where our DFT code holds a lanthanide's 4f shell in the core, it uses pslibrary's PAW files with an added f projector. That projector was set by agreement with VASP, so a repeat in VASP isn't wholly independent. "}, "run_times": ["melt and quench of 2 cells with the learned potential PET-MAD, 64 runs (154 atoms): 1,965 to 4,939 s each on 4 vCPUs (AMD EPYC, Intel Xeon).", "r²SCAN relaxation in our DFT code, 126 runs (154 atoms): 100 to 594 s each on 16 vCPUs (AMD EPYC, Intel Xeon).", "HSE06 single point in our DFT code, 4 runs (154 atoms): 413 to 609 s each on 16 vCPUs (AMD EPYC)."]}